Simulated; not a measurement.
{"formula": "Li3Sc3TiS8", "space_group": "R-3m", "property": "band gap", "method": {"name": "HSE06, without phonons or spin–orbit coupling, but for the values that name the coupling", "program": "dft", "known_error": "In our tests on 150 semiconductors to which it gave 1 to 4 eV, HSE06 missed the measured gap by 0.3 eV on average, and was up to about 1 eV too narrow in ionic ones."}, "structure": {"cell": {"a": 7.292, "c": 18.274}, "sites": [["Li", "9d", 0.5, 0, 0.5], ["Sc", "9e", 0.5, 0, 0], ["Ti", "3a", 0, 0, 0], ["S", "6c", 0, 0, 0.253], ["S", "18h", 0.1595, 0.8405, 0.0772]], "relaxed_in": "r²SCAN", "starting_structure": "a calculated one from the Alexandria database"}, "values": {"band_gap_eV": 1.87, "gap_type": "direct", "valence_top_at": "Γ", "conduction_bottom_at": "Γ", "least_direct_gap_eV": 1.87, "band_gap_with_spin_orbit_eV": 1.83}, "ground_state": {"method": "r²SCAN", "program": "dft", "energy_above_hull_meV_per_atom": 9, "band_gap_eV": 1.21, "magnetic_order": "none"}, "notes_on_the_results": {"notes": ["The gap with spin–orbit coupling is HSE06's, less the 0.04 eV that the coupling takes from the gap in r²SCAN on this structure."]}, "run_times": {"this_property": ["HSE06 single point with band energies (15 atoms, 4×4×4 k-mesh, bands at 1 k-point): 28 s on 16 vCPUs (Intel Xeon).", "r²SCAN+SOC single point with band energies (15 atoms, 50 k-points, with a search for the band edges over many further k-points): 14 s on 16 vCPUs (Intel Xeon).", "Together these used 11 vCPU-minutes.", "Of these, the runs added for a study of the band edges with spin–orbit coupling (methods run: r²SCAN+SOC) used 3.7 vCPU-minutes.", "A calculation may also rest on runs that weren't added for it."]}}